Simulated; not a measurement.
{"property": "binding of a point defect to a dislocation", "host": "SiC", "host_structure": "4H", "dislocation": "basal 90° Shockley partial", "burgers_vector": "1/3⟨1-100⟩, 1.78 Å long", "line": "⟨11-20⟩", "glide_plane": "(0001)", "core": "C core", "form": "glide set, with the double-period reconstruction", "defect": "N in place of C", "series": ["Substitutes for C, and its vacancy, at the basal 90° Shockley partial (C core; double period) in 4H-SiC, by defect", "N in place of C at the dislocations of 4H-SiC, by dislocation"], "definition": "The defect's energy in the perfect crystal less that at its best place found at the core, each over the same cell without it, so that a positive value means attraction. The defect is defined by the atoms added and removed, and may take any shape. The main value has the Fermi level at the middle of each method's own gap, and on each side the charge that HSE06 makes stable there, among those found. The cores' own bands keep their filling.", "cell": "A periodic cell of 896 atoms, 12.3 Å long along the line, has two straight dislocations of opposite sign, joined by a ribbon of single Shockley stacking fault. Each lies 19 Å from the nearest other, and the cell was strained to cancel its mean stress, except along the line. The two cores are chemically unlike. One dislocation takes the defect.", "method": "Plane-wave PAW DFT in our DFT code, at 0 K, with no vibrations or spin–orbit coupling. Every run has a cutoff of 330 eV (the middle of its fade, and below the program's default for many elements) and Gaussian smearing of 0.01 eV. r²SCAN relaxed the structures, at its own lattice. The values in HSE06 and a dielectric-dependent r²SCAN hybrid (15.1% exact exchange, which is 1/ε∞ in r²SCAN) are single points on those. Each supercell's energy follows our DFT code's search for lower electronic states, magnetic ones included. The reference is a perfect supercell of 896 atoms with the same length along the line. Forces are under 0.02 eV/Å, at the k-point (¼, ¼, ¼). Charged cells have Kumagai and Oba's correction, with r²SCAN's static permittivity (a mean of 10.0), and the two cells are aligned by the potential at the atoms farthest from the cores. A charge counts only where our own test finds its carriers bound to the defect, and not spread through the cell or along a core. A carrier that only a hybrid's own relaxation would trap is missed.", "search": "At the core the learned potential PET-MAD made 66 relaxations, from unlike sites and from random leaps. At each charge of the main search another learned potential relaxed 45 starts. DFT relaxed 25 structures: the lowest of those and some sites picked for their strain or bonding, and at other charges its own lowest and some with a bond opened. The perfect crystal was searched likewise, with 10 in DFT.", "known_errors": "This kind of calculation missed its small check against measurements. In Si, r²SCAN binds neutral O 44% and neutral B 90% more strongly than measured, and neutral Au 53% more weakly, though measurements average over sites. A weaker check of sites, mostly against images of nitride alloys, passed with 9 of 10: in eight cases in GaN, AlN and diamond (four from one experiment) r²SCAN puts the solute on the observed side of the core, as its size alone would, and in GaN it picks the dislocation that gathers more Al, but not the one that gathers more Mg. Binding energies in other hosts, and the charge levels, are unchecked. In 15 repeats, a cell with 1.8 times the atoms changed r²SCAN's binding by 0.025 eV (3%) on average, and by up to 0.08 eV (20%) for a charged dopant in GaAs. In 5, a longer line changed it by 0.016 eV (1%) on average. In 29 random cases, two searches from different seeds, one twice as wide and neither with exchanges of atoms, gave main values within 0.05 eV in 25. For a vacancy and an interstitial in SiC they differed by 0.6 and 0.7 eV (19 and 66%). In 6 cases the energy at some charge differed by over 0.1 eV, so the other charges and the levels are less sure. On 67 bindings in 14 semiconductors, r²SCAN in VASP differed by 0.024 eV (2%) on average, and at most by 0.18 eV (43%), for Cu in InP. That leaves out five in which VASP ended in another spin state, and those in which it gave no value. In 58 tests of r²SCAN, PBEsol and RPBE on small cells, these settings gave forces within 0.5% of those at 600 eV with the default cores.", "charge": {"at_the_core": 1, "in_the_perfect_crystal": 1}, "binding_energy_eV": {"r²SCAN": 0.52, "HSE06": 0.55, "dielectric-dependent r²SCAN hybrid": 0.54}, "by_charge": {"+1": {"r²SCAN at the core": "4 Si at 1.82–1.90 Å, 0.0 μB", "r²SCAN in the perfect crystal": "4 Si at 1.91–1.92 Å, 0.0 μB", "binding_eV": {"r²SCAN": 0.52, "HSE06": 0.55}}, "0": {"r²SCAN at the core": "3 Si at 1.76–1.77 Å, 1.0 μB", "r²SCAN in the perfect crystal": "leaves electrons in a band"}, "−1": {"r²SCAN at the core": "3 Si at 1.73–1.77 Å, 0.0 μB", "r²SCAN in the perfect crystal": "3 Si at 1.79–1.80 Å, 0.0 μB, and metastable, as freeing carriers to a band gains 0.61 eV"}, "−2": {"r²SCAN at the core": "3 Si at 1.74–1.76 Å, 1.0 μB, but not stable while the clean core is neutral, so the core itself may hold these carriers", "r²SCAN in the perfect crystal": "not calculated"}, "−3": {"r²SCAN at the core": "leaves electrons in a band", "r²SCAN in the perfect crystal": "leaves electrons in a band"}}, "charge_levels": {"about": "Transitions between the charges that count, in eV above the perfect crystal's valence edge, so with no shallow, hydrogen-like ones. HSE06 has only the charges that r²SCAN makes stable in or near its gap, at the core or in the crystal. The core's are given only within the window in which the clean core stays neutral, as judged by the clean array's bands and by opening a bond to trap two carriers.", "r²SCAN": {"crystal's_gap": 2.61, "in_the_perfect_crystal": "none found", "window": [0.48, 2.4], "at_the_core": {"+1/0": 1.27, "0/−1": 1.45}, "binding_eV_with_the_Fermi_level_at_the_window's_ends": [0.52, 2.6]}, "HSE06": {"crystal's_gap": 3.14, "in_the_perfect_crystal": "none found", "window": [0.49, 2.91], "at_the_core": {"+1/−1": 1.87}, "binding_eV_with_the_Fermi_level_at_the_window's_ends": [0.55, 2.62]}}, "structures_in_r²SCAN": {"about": "Of the main states. Atoms are given in Å from the guest, with z along the line, and at the core y normal to (0001). The crystal's nearest neighbours are 1.89 Å apart. A Löwdin charge depends on its basis, and suits only a comparison of the two places.", "clean_core": {"period_ang": 6.16, "in_6.16_ang_of_line": {"rings_of_3_4_5_or_7_atoms": {"5": 4, "7": 8}, "atoms_without_their_four_usual_neighbours": {"C bonded to 1 C and 3 Si": 4}}, "shortest_and_longest_bonds_ang": {"Si–C": [1.82, 2.0], "C–C": [1.68, 1.69]}, "least_and_greatest_bond_angle_deg": [92, 136]}, "at_the_core": {"ang_from_the_core's_middle": 3.2, "side": "the extra half-plane's (compressed)", "clean_site's_Voronoi_volume_percent_over_the_crystal's": -7.0, "clean_site's_neighbours": {"Si": 4}, "electron's_potential_energy_at_the_clean_site_over_the_far_atoms'_eV": 0.51, "nearest_atoms": "4 Si at 1.82–1.90 Å", "ang_off_its_site": 0.02, "host_atoms_that_moved_over_0.3_bonds": 0, "Lowdin_charge_e": -0.89, "moment_added_to_the_cell_muB": 0.0, "charge_correction_eV": 0.07, "atoms": ["N 0.00 0.00 0.00", "Si -1.68 0.68 -0.17", "Si 0.00 -1.84 0.00", "Si 0.78 0.69 -1.53", "Si 0.77 0.75 1.57", "C -1.15 2.47 -0.62", "C 0.39 2.49 -1.28", "C -2.54 0.03 1.38", "C 2.52 0.13 -1.51", "C 2.51 0.16 1.54", "C 0.86 -2.38 1.54", "C 0.86 -2.38 -1.55", "C -1.74 -2.43 -0.04", "C -2.57 0.04 -1.63", "C -0.07 0.12 3.06", "C -0.07 0.12 -3.07", "C 0.51 2.62 1.60"]}, "in_the_perfect_crystal": {"nearest_atoms": "4 Si at 1.91–1.92 Å", "ang_off_its_site": 0.0, "host_atoms_that_moved_over_0.3_bonds": 0, "Lowdin_charge_e": -0.87, "moment_added_to_the_cell_muB": 0.0, "charge_correction_eV": 0.07, "atoms": ["N 0.00 0.00 0.00", "Si 1.80 0.63 0.00", "Si -0.90 0.63 1.56", "Si -0.90 0.63 -1.56", "Si 0.00 -1.92 0.00", "C -0.88 2.50 -1.53", "C 1.76 2.50 0.00", "C -0.88 2.50 1.53", "C 2.65 0.00 1.53", "C 2.65 0.00 -1.53", "C -2.65 0.00 -1.53", "C -2.65 0.00 1.53", "C 0.01 0.00 3.06", "C 0.01 0.00 -3.06", "C -0.88 -2.50 1.53", "C 1.77 -2.50 0.00", "C -0.88 -2.50 -1.53"]}}, "run_times": ["r²SCAN relaxation of the host alone in the dipole's cell, with a search for lower electronic states, in our DFT code (896 atoms): 516 s on 32 vCPUs (AMD EPYC).", "a search of a defect's sites and shapes, with the learned potential PET-MAD, 2 runs (896 atoms): 213 to 299 s each on 16 vCPUs (AMD EPYC, Intel Xeon).", "r²SCAN relaxation of the defect in the dipole's cell, with a search for lower electronic states, in our DFT code, 21 runs (896 atoms): 714 to 4,706 s each on 32 vCPUs (AMD EPYC, Intel Xeon).", "relaxations with a learned potential, and not DFT, 9 runs (896 atoms): 9 to 21 s each on one shared H100.", "r²SCAN relaxation of the defect in the dipole's cell, with a search for lower electronic states, in our DFT code, 4 runs (896 atoms): 36 to 197 s each on one H100.", "r²SCAN relaxation of the host after the guest has left, in the dipole's cell, with a search for lower electronic states, in our DFT code, 2 runs (896 atoms): 35 to 39 s each on one H100.", "r²SCAN relaxation of the host after the guest has left, in the dipole's cell, with a search for lower electronic states, in our DFT code (896 atoms): 735 s on 32 vCPUs (AMD EPYC).", "HSE06 single point of the defect in the dipole's cell, with a search for lower electronic states, in our DFT code, 4 runs (896 atoms): 61 to 64 s each on one H100.", "HSE06 single point of the host alone in the dipole's cell, with a search for lower electronic states, in our DFT code (896 atoms): 58 s on one H200.", "r²SCAN relaxation of carriers that the clean core traps, in the dipole's cell, with a search for lower electronic states, in our DFT code, 2 runs (896 atoms): 707 to 1,144 s each on 32 vCPUs (AMD EPYC).", "HSE06 single point of carriers that the clean core traps, in the dipole's cell, with a search for lower electronic states, in our DFT code (896 atoms): 91 s on one H200.", "dielectric-dependent r²SCAN hybrid single point of the defect in the dipole's cell, with a search for lower electronic states, in our DFT code (896 atoms): 93 s on one H100.", "dielectric-dependent r²SCAN hybrid single point of the host alone in the dipole's cell, with a search for lower electronic states, in our DFT code (896 atoms): 86 s on one H100.", "r²SCAN relaxation of the host alone in the perfect supercell, with a search for lower electronic states, in our DFT code (896 atoms): 455 s on 32 vCPUs (AMD EPYC).", "r²SCAN relaxation of the defect in the perfect supercell, with a search for lower electronic states, in our DFT code, 8 runs (896 atoms): 507 to 2,079 s each on 32 vCPUs (AMD EPYC).", "r²SCAN relaxation of the defect in the perfect supercell, with a search for lower electronic states, in our DFT code, 2 runs (896 atoms): 33 to 34 s each on one H100.", "HSE06 single point of the defect in the perfect supercell, with a search for lower electronic states, in our DFT code, 2 runs (896 atoms): 62 to 63 s each on one H200.", "HSE06 single point of the host alone in the perfect supercell, with a search for lower electronic states, in our DFT code (896 atoms): 61 s on one H200.", "dielectric-dependent r²SCAN hybrid single point of the defect in the perfect supercell, with a search for lower electronic states, in our DFT code (896 atoms): 85 s on one H200.", "dielectric-dependent r²SCAN hybrid single point of the host alone in the perfect supercell, with a search for lower electronic states, in our DFT code (896 atoms): 88 s on one H100."]}